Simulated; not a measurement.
{"formula": "MnAl2WO8", "space_group": "Cmmm", "property": "band gap and magnetic moments under pressure", "method": {"name": "r²SCAN+U (U = 1.7 eV on Mn and 3 eV on W), from cells of slightly less and more volume with the shape and atoms relaxed, at 0 K", "program": "dft", "known_error": "In our tests of r²SCAN on nine mostly stiff crystals without moments, the gap's dE/d ln V was on average 1.0 eV from the measured one and its dE/dP 7 meV per GPa, though a soft crystal's error per GPa can be many times that, and those tests say nothing of a magnet's slopes."}, "notes": ["The slopes leave out spin–orbit coupling, which can change them.", "The remaining notes are on the crystal's structure and ground state.", "In our tests on oxides, the gap in r²SCAN with a U missed measured ones by 0.5 eV on average, and was about as often too wide as too narrow.", "r²SCAN+U can choose the wrong magnetic order, or give one to a crystal that really has none."], "values": {"gap_slope_with_pressure_meV_per_GPa": 7.4, "gap_slope_with_log_volume_eV": -1.61, "least_direct_gap_slope_with_log_volume_eV": -1.61, "log_moment_slope_with_log_volume": 0.42, "hydrostatic_bulk_modulus_GPa": 218}, "structure": {"cell": {"a": 6.216, "b": 6.459, "c": 5.751}, "sites": [["Mn", "2a", 0, 0, 0], ["Al", "4l", 0, 0.5, 0.2413], ["W", "2d", 0, 0, 0.5], ["O", "4g", 0.3021, 0, 0], ["O", "4h", 0.3081, 0, 0.5], ["O", "8n", 0, 0.1958, 0.2522]], "relaxed_in": "r²SCAN+U (U = 1.7 eV on Mn and 3 eV on W)", "starting_structure": "a calculated one from the Alexandria database"}, "ground_state": {"method": "r²SCAN+U", "program": "dft", "energy_above_hull_meV_per_atom": 35, "band_gap_eV": 1.44, "band_gap_with_spin_orbit_eV": 1.44, "magnetic_order": "antiferromagnetic"}, "notes_on_the_results": {"notes": ["With 2% less and more volume (steps of 0.02 in ln V), and the shape and atoms relaxed, in the same magnetic order, the pressure changes by +4.63 and −4.10 GPa, which is a bulk modulus of 218 GPa. Each 1% of volume changes a by 0.28%, b by 0.53% and c by 0.20%.", "The r²SCAN+U gap changes by +31 meV when squeezed and by −34 meV when stretched, so dE/d ln V is −1.61 eV and dE/dP is 7.4 meV per GPa.", "The gap stays direct, so the least direct gap has nearly the same slope.", "The integral of the spin density's size, which is 0.28 μB per atom, changes by −0.83% when squeezed and by +0.87% when stretched, so d ln m/d ln V is 0.42."]}, "run_times": {"this_property": ["r²SCAN+U relaxation in a fixed cell, 7 runs (24 atoms, 175 k-points, spin-polarised): from 24 s (2 steps) to 49 s (5 steps) on 16 vCPUs (AMD EPYC), summing to 4.2 min.", "r²SCAN+U single point with band energies, 3 runs (24 atoms, 175 k-points, spin-polarised): from 22 s (bands at 39 k-points) to 24 s (bands at 52 k-points) on 16 vCPUs (AMD EPYC), summing to 68 s.", "Together these used 86 vCPU-minutes."]}}